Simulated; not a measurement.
{"material": "amorphous Bi₆₉La₂₂Ti₉ oxide", "family": "optical oxide films and glasses", "design": {"base": "Bi", "second": "Ti", "second_percent": 9, "third": "La", "third_percent": 22, "fourth": null, "fourth_percent": 0}, "nominal_atomic_percent": {"Bi": 27.11, "La": 8.64, "O": 60.71, "Ti": 3.54}, "method": "The learned potential PET-MAD-S 1.6 cooled 6 melts of about 99 atoms (starting temperature 3900 to 4500 K) at 85 to 99 K/ps, with its pressure corrected to DFT's, to 45% of their starting temperature, and then to 300 K in a few ps. r²SCAN+rVV10 then relaxed each glass's atoms and volume at 0 K. Springs kept the hot anions from pairing. So fast a quench leaves more disorder than a real glass has, and the composition may really crystallise or unmix. VASP then calculated the cells in r²SCAN+rVV10 at one k-point, without spin. A cell counts as relaxed if no force is over 0.15 eV/Å. A learned potential proposes how the ions follow a strain or a field, and directions in which it slides are pinned. That can leave one cell's modulus a fifth too high. The moduli are Voigt's averages, an upper bound. Neighbours are counted within 1.32 times the cation's usual distance to its three nearest anions, and their means are over the cations. The mean bond length averages each kind of bond's median. The formation energy is from the elements' crystals and molecules, whose runs had their own cutoff and k-meshes, with no correction. ε∞ and the Born charges are plain r²SCAN's. ε∞ and the Born charges are from our DFT code, by perturbation theory on a 3×3×3 mesh, and the ions' part of κ from its r²SCAN+rVV10 forces at one k-point. For the charges and the ions' part, our DFT code first relaxed each cell's atoms and volume again, in r²SCAN+rVV10. ε∞, the other values and any relaxed structure shown are of the cells as VASP had relaxed them. The spectrum is VASP's r²SCAN+U, with a U of 3 eV on La's 4f shell, in Dudarev's form. It is of independent electrons on a 2×2×2 mesh, with the empty bands raised by HSE06's shift from r²SCAN+U's levels. Tauc's line is fitted where α is 30,000 to 200,000 per cm, and no gap is given where it ends well below the cells' lowest transitions. The index is at 633 nm, from our DFT code's ε∞, with that spectrum's dispersion.", "check_against_measurements": {"summary": "Against measurements on dense films and bulk glasses of oxides and oxynitrides, this method's mean error, and its root-mean-square error in a change, were: density 1% low and 5% (45 cases); Young's modulus 18% low and 21% (29 cases); index 1% high and 3% (34 cases); dielectric constant κ 3% low and 37% (76 cases); Tauc gap 13% low and 23% (31 cases, and 1 with no value). Over amorphous materials of all sorts, they were 1% high and 2% for 50 bond lengths, and 1% high and 13% for 53 coordination numbers. No formation energy or thermal conductivity was compared. Those cases had ε∞, the Born charges and the forces from VASP, so the index and κ with our DFT code's haven't been compared with measurements. Those cases had no U on La, so the Tauc gap and the index with it haven't been compared with measurements.", "properties": {"density": {"bar": "met", "least_change_taken_as_resolved": "12%"}, "Young's modulus": {"bar": "missed, with an error in a change of 21% (23% among films), against a bar of 11% and 64% for predicting no change", "least_change_taken_as_resolved": "26%"}, "refractive index": {"bar": "missed, with an error in a change of 4.1% among films, against a bar of 3.5% and 19% for predicting no change", "least_change_taken_as_resolved": "7%"}, "dielectric constant κ": {"bar": "missed, with an error in a change of 37% (45% among films), against a bar of 15% and 90% for predicting no change", "least_change_taken_as_resolved": "57%"}, "Tauc gap": {"bar": "missed, with an error in a change of 23%, against a bar of 9% and 39% for predicting no change", "least_change_taken_as_resolved": "26%"}, "mean bond length": {"bar": "missed, with an error in a change of 2.7% among films, against a bar of 2% and 22% for predicting no change", "least_change_taken_as_resolved": "4%"}, "mean coordination number": {"bar": "missed, with an error in a change of 13% (15% among films), against a bar of 10% and 69% for predicting no change", "least_change_taken_as_resolved": "17%"}}}, "density_g_per_cm3": {"mean": 7.586, "standard_error": 0.092, "cells": 6}, "youngs_modulus_gpa": {"mean": 49.895, "standard_error": 2.714, "cells": 6}, "refractive_index": {"mean": 2.291, "standard_error": 0.02, "cells": 4}, "static_dielectric_constant": {"mean": 24.851, "standard_error": 1.596, "cells": 4}, "tauc_gap_ev": {"mean": 3.267, "standard_error": 0.044, "cells": 4}, "mean_coordination": {"mean": 5.3, "standard_error": 0.043, "cells": 6}, "mean_bond_length_angstrom": {"mean": 2.294, "standard_error": 0.003, "cells": 6}, "formation_energy_ev_per_atom": {"mean": -2.033, "standard_error": 0.012, "cells": 6}, "reuss_lower_bound_on_youngs_modulus_gpa": 44.299, "neighbours": {"Bi": {"O": {"number": 4.795, "median_distance_angstrom": 2.253}}, "La": {"O": {"number": 7.118, "median_distance_angstrom": 2.501}}, "O": {"Bi": {"number": 2.144, "median_distance_angstrom": 2.253}, "La": {"number": 1.008, "median_distance_angstrom": 2.501}, "Ti": {"number": 0.278, "median_distance_angstrom": 1.865}}, "Ti": {"O": {"number": 4.762, "median_distance_angstrom": 1.865}}}, "spectrum": {"note": "Near and below the gap it includes the defect states that so fast a quench leaves.", "photon_energy_ev": [2.3, 2.8, 3.3, 3.8, 4.3, 4.8, 5.3, 5.8, 6.3], "epsilon_2": [0.0, 0.0, 0.046, 0.645, 2.006, 3.526, 4.923, 5.741, 6.263]}, "notes_on_the_results": {"remarks": ["HSE06's highest filled and lowest empty levels at Γ, which may be a defect's, lie 3.25, 3.43, 3.13, 3.34 eV apart in the cells. It puts the six levels on each side of the gap 0.72 eV further apart, on average, than r²SCAN+U does.", "Tauc's line is fitted to the cells' mean r²SCAN+U spectrum of independent electrons, raised by that much, where α is 30,000 to 200,000 cm⁻¹. α first reaches 10,000 cm⁻¹ at 3.50 eV and 100,000 cm⁻¹ at 4.10 eV.", "The cells' own indices are 2.234, 2.330, 2.292, 2.305, and those cells' mean density is 7.491 g/cm³."]}, "run_times": ["r²SCAN response to a field in our DFT code, 8 runs (97 to 99 atoms): 44 to 62 s each on one H100.", "r²SCAN+rVV10 relaxation in our DFT code, 4 runs (97 to 99 atoms): 128 to 245 s each on 8 vCPUs (AMD EPYC, Intel Xeon).", "r²SCAN+rVV10 force constants in our DFT code, along moves proposed by the learned potential PET-MAD-S 1.6, 4 runs (97 to 99 atoms): 176 to 623 s each on 8 vCPUs (AMD EPYC, Intel Xeon)."]}